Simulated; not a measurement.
{"formula": "Al2AsP", "space_group": "P-4m2", "property": "quasiparticle band gap", "method": {"name": "G₀W₀ from r²SCAN, without phonons or spin–orbit coupling, but for the values that name the coupling", "program": "dft", "known_error": "In our tests on 44 semiconductors without heavy atoms, none an oxide, G₀W₀ from r²SCAN missed the measured band gap by 0.15 eV on average, and was more often too wide."}, "notes": ["For the gap with spin–orbit coupling, each band edge is moved as the coupling moves it in r²SCAN.", "The DFT code gives the quasiparticle levels, and our own scripts extrapolate them in plane waves and k-points and interpolate them onto a denser mesh of k-points."], "values": {"band_gap_eV": 2.29, "gap_type": "indirect", "valence_top_at": "Γ", "conduction_bottom_at": "M", "least_direct_gap_eV": 2.5, "least_direct_gap_at": "Γ", "numerical_error_eV": 0.06, "quasiparticle_weight_at_valence_top": 0.78, "quasiparticle_weight_at_conduction_bottom": 0.8, "gap_between_the_same_states_in_r²SCAN_eV": 1.59, "gap_between_the_same_states_with_bare_exchange_eV": 6.8, "band_gap_with_spin_orbit_eV": 2.22, "least_direct_gap_with_spin_orbit_eV": 2.44}, "structure": {"cell": {"a": 3.943, "c": 5.578}, "sites": [["Al", "2g", 0, 0.5, 0.2581], ["As", "1a", 0, 0, 0], ["P", "1c", 0.5, 0.5, 0.5]], "relaxed_in": "r²SCAN", "starting_structure": "a calculated one, made by putting other elements into a structure from the Materials Project or the Crystallography Open Database and relaxing it with the learned potential PET-OMat"}, "ground_state": {"method": "r²SCAN", "program": "dft", "energy_above_hull_meV_per_atom": 7, "band_gap_eV": 1.59, "magnetic_order": "none"}, "notes_on_the_results": {"notes": ["On 256 k-points, with the screening and the empty bands cut off at 100 eV, G₀W₀'s gap is an unconverged 2.08 eV. Extrapolating the mesh, from 64 and 256 points, changes that by 0.00 eV. Extrapolating the basis, by runs with harder PAW files and cutoffs of up to 400 eV on a coarser mesh, and by a remainder that is fitted to higher cutoffs in small cells, changes it by +0.21 eV. The numerical error is about ±0.06 eV, mostly from the basis."]}, "run_times": {"this_property": ["G₀W₀@r²SCAN quasiparticle energies with their ground state, 7 runs (4 atoms): from 5 s (4 k-points, 210 bands, 100 eV screening cutoff) to 59 s (256 k-points, 210 bands, 100 eV screening cutoff) on 4 vCPUs (AMD EPYC), summing to 2.4 min.", "r²SCAN single point with band energies, 2 runs (4 atoms, 96 k-points): 5 s (bands at 9 k-points) and 5 s (bands at 18 k-points) on 4 vCPUs (AMD EPYC).", "r²SCAN+SOC single point with band energies (4 atoms, 96 k-points, with a search for the band edges over many further k-points): 7 s on 4 vCPUs (AMD EPYC).", "Together these used 11 vCPU-minutes."]}}